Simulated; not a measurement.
{"formula": "Co12In4C3", "space_group": "P4/mmm", "property": "magnetocrystalline anisotropy and orbital moments", "method": {"name": "r²SCAN with spin–orbit coupling, in the projected form, by second variation, summed by tetrahedra, without the spins' canting", "program": "dft", "known_error": "On 20 ferromagnetic metals in our tests, given their measured structures and orders, it had the measured easy direction for 16 and the anisotropy constant within a factor of two for 10, but another order can reverse its sign. r²SCAN has no unique form for spins that can tilt. On 60 random magnets with small cells, in the DFT code but with smearing, older PAW data and coarser k-meshes, the spin–orbit part in its multicollinear form, which we trust less, differed from the projected form's by a median of 21%, and had the other sign for 6."}, "notes": ["The anisotropy is for 0 K, and includes the dipolar energy. We haven't tested the orbital moments against measurements.", "The remaining notes are on the crystal's structure and ground state.", "r²SCAN puts the magnetic metals Cr, Fe and Co too low in energy beside many of their compounds, so one that has been made can seem unstable, most of all where that element is among its competing phases.", "r²SCAN can give a metal moments that are too large, or that the real one lacks, and can choose the wrong order."], "values": {"anisotropy_constant_MJ_per_m3": 0.37, "anisotropy_energy_meV_per_magnetic_atom": 0.043, "easy_axis": "c", "direction_is_clear_of_the_k_point_error": true, "spin_magnetisation_T": 0.14, "orbital_moments_μB": {"spins along c": {"Co1": 0.081, "Co2": 0.013, "Co3": 0.054, "Co4": 0.092, "Co5": 0.018, "C2": 0.004}, "spins along a": {"Co1": 0.079, "Co2": 0.031, "Co3": 0.015, "Co4": 0.054, "Co5": 0.041, "C2": -0.002}}}, "structure": {"cell": {"a": 3.837, "c": 14.977}, "sites": [["Co", "2e", 0, 0.5, 0.5], ["Co", "2f", 0, 0.5, 0], ["Co", "2g", 0, 0, 0.1281], ["Co", "2g", 0, 0, 0.3826], ["Co", "4i", 0, 0.5, 0.2527], ["In", "2h", 0.5, 0.5, 0.1263], ["In", "2h", 0.5, 0.5, 0.3768], ["C", "1a", 0, 0, 0], ["C", "2g", 0, 0, 0.2577]], "relaxed_in": "r²SCAN", "starting_structure": "a calculated one from the Alexandria database"}, "ground_state": {"method": "r²SCAN", "program": "dft", "energy_above_hull_meV_per_atom": 129, "magnetic_order": "ferrimagnetic"}, "notes_on_the_results": {"notes": ["In the calculated order, spins are parallel out to 2.71 Å, and opposed in all of the Co4–Co5 pairs at 2.73 Å and in none of the Co4–Co4 pairs at 3.52 Å. An element's sites are numbered as they come in the structure. The real crystal's pattern can be another.", "Spin–orbit coupling is added to the collinear state by second variation. In r²SCAN the spin moments within atomic spheres are Co1 −1.80, Co2 1.09, Co3 1.11, Co4 −1.23, Co5 1.08, In1 −0.04 μB.", "The easy axis is c. Spins at right angles to it, along a, cost 0.043 meV per magnetic atom more, so K = 0.374 MJ/m³, to within about 0.059 from the k-points and how they are summed.", "In meV per magnetic atom, the energy along a less that along c is made of +0.054 from spin–orbit coupling in second variation with smearing, +0.013 from removing the smearing and −0.025 from the dipolar fields between the atoms (without a sample's shape). Half the change in each element's spin–orbit energy is Co +0.055, In −0.002, C +0.000. That splits what two elements cause together equally between them, and would add up to the first part if second order were exact.", "Orbital moments are means over a site's atoms, projected on orthogonalised (Löwdin) atomic orbitals, in second variation, and positive where parallel to the atom's spin.", "The anisotropy field 2|K|/M would be 6.9 T and the hardness 4.99, but no field, magnetic hardness or energy product is given as a value where μ₀M is under 0.2 T.", "The dipolar part is summed over the spin density of the run without spin–orbit coupling. It leaves out each atom's field on itself, taking an atom to be all the points that lie nearest to it.", "In its projected form, r²SCAN sees the spin density only along the direction that is being tested, so a tilt of the spins away from that direction has no exchange field. Symmetry lets the spins cant when they lie along some of these directions. The projected form leaves out the energy of that canting, which can exceed the whole anisotropy, and reverse its sign.", "The finest k-mesh has 5,400 points. The directions' energies are summed on it by tetrahedra, which have no smearing but converge more slowly with the k-mesh. The density, the spin and orbital moments and the elements' shares have a Gaussian smearing of 0.1 eV. The PAW data and the cutoff, of 561 eV, are the defaults of the DFT code."]}, "run_times": {"this_property": ["r²SCAN single point (19 atoms, 200 k-points, spin-polarised): 22 s on 8 vCPUs (Intel Xeon).", "NumPy and SciPy, dipolar sum over the spin density: 8 s on 8 vCPUs (Intel Xeon).", "r²SCAN single point with force-theorem magnetic anisotropy, continued from the converged state, 2 runs (19 atoms, 200 k-points, spin-polarised): 3.6 min (1,600-point k-mesh for the non-self-consistent bands) and 11 min (5,400-point k-mesh for the non-self-consistent bands) on 8 vCPUs (Intel Xeon).", "Together these used 2.0 vCPU-hours."]}}